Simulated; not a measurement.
{"formula": "LaAg2In", "space_group": "P6_3/mmc", "property": "electric field gradients and quadrupole couplings", "method": {"name": "r²SCAN", "program": "dft", "known_error": "In our tests on 74 crystals, 83 quadrupole couplings of various elements lay typically 10% from the measured ones, and within 25% four times in five, though small ones can be far off."}, "notes": ["The gradients are for atoms at rest. Vzz is the tensor's principal value of largest size. A coupling is the size of eQVzz/h, for the isotope's tabulated quadrupole moment Q (Stone, IAEA, INDC(NDS)-0833, 2021).", "Spin–orbit coupling is left out, which can move the gradients at and beside In. In our tests it moved some heavy elements' by next to nothing, and Bi's in Bi₂Se₃ by over half."], "caution": "Some of these results are doubtful; see the notes after them.", "values": {"sites": {"La": {"Vzz_1e21_V_per_m2": 0.87, "asymmetry": 0.0, "isotope": "139La", "quadrupole_coupling_size_MHz": 4.35, "highest_NQR_line_MHz": 0.932}, "Ag": {"Vzz_1e21_V_per_m2": 2.17, "asymmetry": 0.0}, "In": {"Vzz_1e21_V_per_m2": 11.5, "asymmetry": 0.0, "Vzz_axis": "along c", "isotope": "115In", "quadrupole_coupling_size_MHz": 214, "highest_NQR_line_MHz": 35.6}}}, "structure": {"cell": {"a": 4.912, "c": 9.219}, "sites": [["La", "2c", "1/3", "2/3", 0.25], ["Ag", "4f", "1/3", "2/3", 0.5896], ["In", "2a", 0, 0, 0]], "relaxed_in": "r²SCAN", "starting_structure": "a calculated one from the Open Quantum Materials Database"}, "ground_state": {"method": "r²SCAN", "program": "dft", "energy_above_hull_meV_per_atom": 35, "magnetic_order": "none"}, "notes_on_the_results": {"notes": ["By Löwdin's projections, In's p orbital along the axis of Vzz holds 0.73 electrons, and the two across it 0.91 each on average. These counts move charge from anions to cations, so they compare only between sites with like neighbours, and to about 0.03 electron. In our tests an imbalance of under 0.2 electron followed the gradient poorly.", "At La and Ag, a coarser mesh of k-points may change the gradient by up to a quarter, or by 0.04 × 10²¹ V/m² where it is small.", "The remaining notes are on the crystal's structure and ground state.", "Another structure of this formula, a measured one (COD 1509645) in space group Fm-3m, lies 20 meV per atom below the crystal."]}, "run_times": {"this_property": ["r²SCAN single point with electric field gradients (8 atoms, 2,601 k-points): 19 s on 16 vCPUs (Intel Xeon).", "r²SCAN single point with electric field gradients (8 atoms, 1,183 k-points): 39 s on 4 vCPUs (Intel Xeon).", "r²SCAN single point (8 atoms, 600 k-points): 41 s on 4 vCPUs (Intel Xeon).", "Together these used 10 vCPU-minutes."]}}